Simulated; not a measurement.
{"formula": "Ti6In2N", "space_group": "P-3m1", "property": "electron–phonon coupling and superconductivity", "method": {"name": "An attempt at harmonic phonons and their coupling to the electrons by linear response in r²SCAN, without spin–orbit coupling, and then at the isotropic Eliashberg equations, with an assumed μ* of 0.13, the conventional value (arXiv:cond-mat/9604124), which we take at the phonons' root mean square energy", "program": "dft", "known_error": "In our tests on 39 superconductors it gave 0.3 to 5.5 times the measured transition temperature, and typically 1.3 times, on 20 its λ was typically 1.5 times the value inferred from experiment, and a few metals that hardly superconduct, or don't, got transitions of up to 12 K."}, "caution": "Some of these results are doubtful; see the notes after them.", "values": {"electron_phonon_coupling_lambda": null, "superconducting_temperature_K": null}, "structure": {"cell": {"a": 5.94, "c": 4.812}, "sites": [["Ti", "6i", 0.1629, 0.8371, 0.2561], ["In", "2d", "1/3", "2/3", 0.7544], ["N", "1a", 0, 0, 0]], "relaxed_in": "r²SCAN", "starting_structure": "a guess, made by putting other elements into another crystal's structure, and relaxing or resizing it with learned potentials"}, "ground_state": {"method": "r²SCAN", "program": "dft", "energy_above_hull_meV_per_atom": 0, "magnetic_order": "antiferromagnetic"}, "notes_on_the_results": {"notes": ["No value is given. The ground state has moments, which a run in PBEsol didn't keep, and this calculation is of the crystal without them.", "The run's numbers follow all the same. They may be far off.", "The DFT code relaxed the crystal again in r²SCAN, where its volume is 0.7% smaller. Linear response gave its harmonic phonons and their coupling to the electrons, on a mesh that stands for a supercell 11 Å wide. The electrons' smearing of 0.4 eV, with which the phonons were calculated, can hide a weak charge-density wave. For the sums over the Fermi surface, the phonons and their coupling were interpolated onto a much denser mesh.", "Coupling: λ = 1.18, with 1.33 states per eV per atom at r²SCAN's Fermi level. The density of states is averaged over much less than 0.1 eV, and a mean over that range differs from it. The phonons that couple have a logarithmic mean of 18.1 meV and a root mean square of 22.5 meV, so λ⟨ω²⟩ = 601 meV². That product goes inversely as the mass of the atoms that move, so it weighs light atoms most, and compares the strength of scattering only between crystals of like masses. The highest phonon is 68.1 meV.", "Phonons under 18.8 meV give half of λ. By wavevector, the 44% of the zone that couples most strongly gives half. The three lowest of the 27 branches give 24%. By the atoms that move, Ti gives 0.78, In gives 0.37 and N gives 0.04.", "Transition: the isotropic Eliashberg equations give 16.7 K with an assumed repulsion of μ* = 0.13 at the phonons' root mean square energy, 19.4 K with 0.10 and 14.1 K with 0.16. McMillan's formula gives 16.3 K, and Allen and Dynes's 17.6 K.", "The anisotropic equations, which let the gap vary over the Fermi surface as it can in a clean crystal, and follow the density of states away from the Fermi level, give 17.1 K. At a quarter of that temperature, the middle 90% of the states at the Fermi level have gaps of 2.44 to 3.25 meV, a spread of 27% of their mean.", "The coupling makes the electrons 1 + λ = 2.18 times as heavy, and with that their heat capacity over the temperature is γ = 61.67 mJ/(mol K²) per formula unit. The bands alone give a plasma energy of E = 2.2 eV and a Fermi speed of v = 0.15 × 10⁶ m/s, in the mean over directions. Without defects, the London penetration depth is then ħc√(1 + λ)/E = 135 nm. Mitrović's fit gives a superconducting gap of Δ = 2.9 meV for the isotropic transition, and so a coherence length of ħv/(πΔ(1 + λ)) = 4.88 nm.", "With an eighth of the points on the mesh for the Fermi surface, λ comes out within 1%, and the transition within 0.1 K. The density of states on the mesh for the Fermi surface is 5% above the converged one, so λ is probably about as much too high. The figure that is given for the states at the Fermi level is the converged one, and not the mesh's. The phonons' own mesh wasn't refined. The phonons were calculated directly at none of the wavevectors that would double the primitive cell, so an instability there could be missed.", "The Fermi level lies on a narrow peak, where the density of states is 28% above its mean over about 0.2 eV either way. The smeared phonons don't feel that peak, and scattering would wash it out, so λ may be too high. Spin fluctuations are left out, and if they are strong here they would lower the transition, or remove it.", "The remaining notes are on the crystal's structure and ground state.", "DFT often gives a metal weak moments that the real one lacks, so this one's may not be real.", "In its magnetic order, a distortion strains the crystal by up to 2.0% and shifts atoms by up to 0.08 Å, which is averaged out in the structure that is given."]}, "run_times": {"this_property": ["r²SCAN single point, 2 runs (9 atoms): 4 s (80 k-points) and 20 s (825 k-points) on 4 vCPUs (AMD EPYC).", "r²SCAN relaxation (9 atoms, 384 k-points, 6 steps): 10 s on 16 vCPUs (AMD EPYC).", "r²SCAN DFPT electron–phonon coupling with its ground state, Boltzmann resistivity and Eliashberg equations (9 atoms, 243 k-points, 9-point q-mesh, 4,608-point fine k- and q-mesh): 59 min on 60 vCPUs (AMD EPYC).", "Together these used 59 vCPU-hours."]}}